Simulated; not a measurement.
{"formula": "BaMnV2O8", "space_group": "P-3", "property": "orbital make-up of the electronic states", "method": {"name": "r²SCAN+U (U = 1.7 eV on Mn and 1 eV on V), with Löwdin's projections of the states", "program": "our DFT code", "known_error": "In our tests on eleven compounds of Cr to Ni, VASP's U, which acts on other orbitals than our DFT code's, gave the d states 1 to 9 points more of the valence edge, in one made the lowest empty state another band's, and moved the d states' centre up by up to 0.4 eV and the anion's p down by up to 0.6 in the five where those were compared, while another choice of orbitals often changes a share by 10 to 60% of itself."}, "notes": ["Our DFT code projects the states on free atoms' orbitals, made orthogonal by Löwdin's method, and our own script averages over energy, so counts and shares are approximate.", "A shell's centre is the mean energy of the middle 80% of its filled states, over all its element's atoms, and its marks are the means around their 10% and 90% points. Its count includes its share of the bonds, so a formally empty shell has one too.", "What a shell has below the lowest energy that is counted, as in the 2s bands of N, O and F, is left out, so its count can be short.", "Energies are from the valence-band top, and states are counted down to −12 eV, or −17 for Ba 5p. A shell may have gaps between its marks, so its centre is a mean and needn't be a level. Weight in a distant band can pull a mark far out, and the centre too.", "The U lowers the filled states of the shell that it acts on and raises the empty ones, so these figures depend on its size.", "The shares of the highest filled and the lowest empty state are means over any states that are degenerate with them. Those within 0.3 eV can differ, since a flatter band nearby can outweigh that state.", "The rest of the states lies in shells that aren't named, such as most elements' outer s, or in no orbital, as between the atoms. Most metals' empty p shells aren't projected on, so their neighbours' counts and shares take in part of that weight.", "The empty d shell of Ba is projected on for the shares, and not for the counts.", "The d shell of Ba is wide enough to take in part of the neighbours' states, so its weight in the filled states can be too high.", "These states are calculated without spin–orbit coupling, which would split Ba 5p.", "The remaining notes are on the crystal's structure and ground state.", "In our tests on oxides, the gap in r²SCAN with a U missed measured ones by 0.5 eV on average, and was about as often too wide as too narrow.", "r²SCAN+U can choose the wrong magnetic order, or give one to a crystal that really has none."], "caution": "The crystal's structure or ground state is in some doubt; see the notes after the results.", "structure": {"cell": {"a": 5.183, "c": 7.239}, "sites": [["Ba", "1a", 0, 0, 0], ["Mn", "1b", 0, 0, 0.5], ["V", "2d", "1/3", "2/3", 0.2813], ["O", "2d", "1/3", "2/3", 0.0528], ["O", "6g", 0.0571, 0.3134, 0.344]], "relaxed_in": "r²SCAN+U (U = 1.7 eV on Mn and 1 eV on V)", "starting_structure": "a calculated one from the Alexandria database"}, "values": {"filled_shells": {"Ba 5p": {"electrons_per_atom": 5.9, "centre_eV": -10.0, "lower_mark_eV": -10.1, "upper_mark_eV": -9.5}, "Mn 3d": {"electrons_per_atom": 4.7, "centre_eV": -3.75, "lower_mark_eV": -5.0, "upper_mark_eV": -0.9}, "V 3d": {"electrons_per_atom": 2.9, "centre_eV": -2.82, "lower_mark_eV": -4.4, "upper_mark_eV": -1.5}, "O 2p": {"electrons_per_atom": 4.9, "centre_eV": -1.94, "lower_mark_eV": -4.2, "upper_mark_eV": -0.3}}, "shares_within_0.3_eV_of_the_valence_band_top_percent": {"O 2p": 94, "Mn 3d": 3, "V 3d": 1, "Ba 5d": 1, "the rest": 2}, "shares_within_0.3_eV_of_the_conduction_band_bottom_percent": {"Mn 3d": 42, "O 2p": 29, "V 3d": 21, "the rest": 8}, "shares_of_the_highest_filled_state_percent": {"O 2p": 96, "Ba 5d": 1, "V 3d": 1, "Mn 3d": 1, "the rest": 1}, "shares_of_the_lowest_empty_state_percent": {"Mn 3d": 40, "O 2p": 26, "V 3d": 25, "the rest": 8}, "other_spins_edge_below_the_valence_band_top_eV": 0.02, "other_spins_edge_above_the_conduction_band_bottom_eV": 0.39, "top_and_bottom_have_opposite_spins": true}, "ground_state": {"method": "r²SCAN+U", "program": "our DFT code", "energy_above_hull_meV_per_atom": 5, "magnetic_order": "ferromagnetic", "kind_of_order_is_decided_in_this_method": false}, "notes_on_the_results": {"notes": ["The highest energy at which Ba 5p holds most of the states is −9.88 eV, and the next band begins 4.75 eV above that.", "The remaining notes are on the crystal's structure and ground state.", "The magnetic order is undecided, since the lowest states are too close to rank with confidence."]}, "run_times": {"this_property": ["Our DFT code, r²SCAN+U single point with density of states, 2 runs (12 atoms, 144 k-points, 1,352-point k-mesh for the density of states, spin-polarised): 33 to 36 s each on 16 vCPUs (AMD EPYC).", "Of these, the runs added for the analysis of the shells (methods run: r²SCAN+U) used 9.6 vCPU-minutes.", "Of these, the runs added for the analysis of the band edges (methods run: r²SCAN+U) used 8.8 vCPU-minutes.", "A calculation may also rest on runs that weren't added for it."]}}